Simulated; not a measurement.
{"formula": "Ac5Ta2O12", "space_group": "C2/m", "property": "relaxed structure and formation energy", "method": {"name": "r²SCAN", "program": "dft", "known_error": "On oxides and halides in our tests, it missed measured formation enthalpies by 0.07 eV per atom and volumes by 1% on average."}, "notes": ["A learned potential took the relaxation's first steps, and DFT finished it. No distortion of lower symmetry was looked for, except any that an order of spins or orbitals brings, so the crystal may be unstable against one.", "The values with spin–orbit coupling rest on a further run, with no atom moved and the spins started along c. All the others leave it out.", "The hull is built from a list of measured and predicted phases of these elements, in the same method. Most of those were relaxed by a learned potential and then loosely by DFT, which in a few left the potential's cell as it was.", "In our tests the cohesive energies of 22 transition metals missed by 0.4 eV per atom on average, and a compound carries its elements' errors in proportion.", "A label such as Ac1 counts that element's sites, in the structure's order.", "The formation energy is relative to fcc Ac, bcc Ta and O₂ molecules.", "Our list of phases has no other structure of this formula, so none was compared.", "Actinium has no stable isotope, so this crystal is radioactive.", "Its gap is called direct or indirect in the zone of the magnetic cell, which is twice as large as the crystal's primitive cell and folds its bands.", "r²SCAN can choose the wrong magnetic order, or give one to a crystal that really has none."], "caution": "Some of these results are doubtful; see the notes after them.", "values": {"formation_energy_eV_per_atom": -3.519, "energy_above_hull_meV_per_atom": 38, "cohesive_energy_eV_per_atom": 7.08, "band_gap_eV": 0.97, "gap_is_direct": false, "least_direct_gap_eV": 1.0, "density_g_per_cm3": 8.68, "volume_Å3_per_atom": 17.01, "magnetic_order": "antiferromagnetic", "kind_of_order_is_decided_in_this_method": true, "net_moment_μB_per_formula_unit": 0.0, "formation_energy_with_spin_orbit_eV_per_atom": -3.514, "band_gap_with_spin_orbit_eV": 0.95, "dimensions_of_bonding": 3, "is_polar": false, "nearest_neighbours_Å": {"Ta–O": 1.96, "Ac–O": 2.52}, "neighbours": {"Ac1": "6 O (4 at 2.53 and 2 at 2.62 Å) [AcO₆ octahedron, angles 76 to 104°]", "Ac2 and Ac3": "7 O at 2.52 to 2.66 Å", "Ta": "6 O (2 at 1.96, 2 at 2.05 and 2 at 2.13 Å) [TaO₆ octahedron, angles 77 to 97°]", "O1": "2 Ta at 2.05 Å (91° apart) and 1 Ac at 2.62 Å", "O2": "2 Ta at 2.13 Å (103° apart) and 2 Ac at 2.55 and 2.56 Å", "O3": "1 Ta at 1.96 Å and 3 Ac (1 at 2.55, 1 at 2.64 and 1 at 2.66 Å)", "O4": "4 Ac (2 at 2.52 and 2 at 2.53 Å)"}, "shortest_distances_of_other_pairs_Å": {"Ta–Ta": 2.91, "Ac–Ta": 3.63, "Ac–Ac": 3.86}, "lowest_mixture_of_other_formulas": [{"formula": "Ac3TaO7", "space_group": "Cmcm", "share_of_atoms": 0.926, "formation_energy_eV_per_atom": -3.598, "structure_is_by_analogy": true}, {"formula": "AcTaO4", "space_group": "Cmc2_1", "share_of_atoms": 0.063, "formation_energy_eV_per_atom": -3.532, "structure_is_by_analogy": true}, {"formula": "Ta", "space_group": "P-42_1m", "share_of_atoms": 0.011, "formation_energy_eV_per_atom": -0.01, "lies_below_the_elements_reference": true, "structure_is_from": "the Materials Project"}], "energy_above_that_mixture_meV_per_atom": 38}, "structure": {"cell": {"a": 13.351, "b": 6.249, "c": 8.116, "beta": 107.32}, "sites": [["Ac", "2a", 0, 0, 0], ["Ac", "4i", 0.3079, 0, 0.6661], ["Ac", "4i", 0.3111, 0, 0.1429], ["Ta", "4h", 0, 0.233, 0.5], ["O", "4i", 0.0016, 0, 0.6779], ["O", "4i", 0.4985, 0, 0.6628], ["O", "8j", 0.1535, 0.259, 0.5749], ["O", "8j", 0.1564, 0.2494, 0.0805]], "relaxed_in": "r²SCAN", "before_relaxation": {"source": "a calculated one from the Alexandria database", "space_group": "C2/m", "cell": {"a": 13.39, "b": 6.287, "c": 8.146, "beta": 107.4}, "sites": [["Ac", "2a", 0, 0, 0], ["Ac", "4i", 0.3084, 0, 0.6666], ["Ac", "4i", 0.3107, 0, 0.1428], ["Ta", "4h", 0, 0.2318, 0.5], ["O", "4i", 0.0015, 0, 0.6799], ["O", "4i", 0.4986, 0, 0.6626], ["O", "8j", 0.1544, 0.2586, 0.5755], ["O", "8j", 0.1562, 0.2496, 0.0801]]}}, "notes_on_the_results": {"notes": ["Through its 6 O, Ac1 shares edges with 2 Ac, and corners with 8 Ac (Ac–O–Ac 120 to 122°) and 4 Ta. Through its 7 O, Ac2 shares edges with 6 Ac and 2 Ta, and corners with 3 Ac and 2 Ta. Through its 7 O, Ac3 shares edges with 7 Ac and 2 Ta, and corners with 3 Ac. Through its 6 O, Ta shares edges with 4 Ac and 2 Ta, and corners with 4 Ac.", "Where a spin is spread over several atoms, as here, the gap in r²SCAN was typically about half of HSE06's in our tests."]}, "run_times": {"relaxation_and_ground_state": ["The learned potential PET-MAD, first guess at the structure, which DFT may not use (19 atoms): 10 s on 4 vCPUs (AMD EPYC).", "r²SCAN single point, 4 runs (19 atoms, 36 k-points): from 33 s (light settings) to 3.0 min (spin-polarised, light settings) on 4 vCPUs (Intel Xeon), summing to 6.8 min.", "r²SCAN single point, 19 runs: from 14 s (19 atoms, 48 k-points, spin-polarised, light settings) to 5.0 min (38 atoms, 144 k-points, spin-polarised) on 16 vCPUs, summing to 22 min.", "r²SCAN relaxation, 5 runs: from 61 s (19 atoms, 135 k-points, 4 steps) to 7.5 min (38 atoms, 36 k-points, spin-polarised, 7 steps) on 16 vCPUs (Intel Xeon), summing to 15 min.", "r²SCAN single point with band energies, 3 runs (38 atoms, spin-polarised): from 34 s (24 k-points, bands at 13 k-points) to 14 min (144 k-points, bands at 155 k-points) on 16 vCPUs, summing to 23 min.", "r²SCAN+SOC single point with band energies (38 atoms, 24 k-points, bands at 13 k-points): 25 min on 16 vCPUs (Intel Xeon).", "Together these used 23 vCPU-hours."]}}